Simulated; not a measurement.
{"formula": "Ca2LaPd9", "space_group": "R-3m", "property": "orbital make-up of the electronic states", "method": {"name": "r²SCAN, with Löwdin's projections of the states", "program": "our DFT code", "known_error": "In our tests on 61 crystals, our DFT code and VASP agreed within 0.05 eV on a centre and 1 point on a share nine times in ten, but another choice of orbitals often changes a share by 10 to 60% of itself, and typically moves a centre by 0.1 eV, or by 0.3 for an early metal's d and 0.7 for a metal's p."}, "notes": ["Our DFT code projects the states on free atoms' orbitals, made orthogonal by Löwdin's method, and our own script averages over energy, so counts and shares are approximate.", "A shell's centre is the mean energy of the middle 80% of its filled states, over all its element's atoms, and its marks are the means around their 10% and 90% points. Its count includes its share of the bonds, so a formally empty shell has one too.", "Energies are from the Fermi level, and states are counted down to −12 eV, or −17 for La 5d. A shell may have gaps between its marks, so its centre is a mean and needn't be a level. Weight in a distant band can pull a mark far out, and the centre too.", "Densities of states are of both spins, and are converged to about 5%, except beside narrow peaks and in dips. Those at the Fermi level are averaged over about 0.1 eV, so beside a steep edge they take in its tail.", "The rest of the states lies in shells that aren't named, such as most elements' outer s, or in no orbital, as between the atoms. Most metals' empty p shells aren't projected on, so their neighbours' counts and shares take in part of that weight.", "The empty d shell of Ca is projected on for the shares, and not for the counts.", "The d shells of Ca and La are wide enough to take in part of the neighbours' states, so their weight in the filled states and at the Fermi level can be too high.", "The f shell of La is empty in the free atom, so its count is mixed in from other states, and its weight in the filled states and at the Fermi level depends much on the projection."], "structure": {"cell": {"a": 5.361, "c": 26.826}, "sites": [["Ca", "6c", 0, 0, 0.1415], ["La", "3a", 0, 0, 0], ["Pd", "3b", 0, 0, 0.5], ["Pd", "6c", 0, 0, 0.3329], ["Pd", "18h", 0.1658, 0.8342, 0.2486]], "relaxed_in": "r²SCAN", "starting_structure": "a calculated one from the Alexandria database"}, "values": {"filled_shells": {"La 5d": {"electrons_per_atom": 1.9, "centre_eV": -2.72, "lower_mark_eV": -4.4, "upper_mark_eV": -0.6}, "La 4f": {"electrons_per_atom": 0.2, "centre_eV": -2.11, "lower_mark_eV": -3.9, "upper_mark_eV": -0.6}, "Pd 4d": {"electrons_per_atom": 9.4, "centre_eV": -2.65, "lower_mark_eV": -4.3, "upper_mark_eV": -1.0}}, "states_at_the_fermi_level_per_eV_per_atom": 0.59, "mean_states_per_eV_per_atom_in_ranges_from_the_fermi_level": {"−1.5 to 0 eV": 1.13, "−0.3 to 0 eV": 0.67, "0 to 0.3 eV": 0.43, "0 to 1.5 eV": 0.39}, "shares_at_the_fermi_level_percent": {"Pd 4d": 80, "La 5d": 4, "Ca 3d": 2, "the rest": 13}, "states_at_the_fermi_level_per_eV_per_atom_of_its_element": {"Ca 3d": 0.087, "La 5d": 0.28, "La 4f": 0.027, "Pd 4d": 0.63}}, "ground_state": {"method": "r²SCAN", "program": "our DFT code", "energy_above_hull_meV_per_atom": 0, "magnetic_order": "none"}, "notes_on_the_results": {"notes": ["Within 1.5 eV of the Fermi level the density of states, per eV and atom and averaged over about 0.1 eV, is highest (2.30) at the lower end of that range. Within 1.5 eV of the Fermi level it is lowest (0.27) at +0.40 eV."]}, "run_times": {"this_property": ["Our DFT code, r²SCAN single point with density of states, 2 runs (12 atoms, 8×8×8 k-mesh, 14×14×14 k-mesh for the density of states): 45 to 47 s each on 16 vCPUs (AMD EPYC).", "Of these, the runs added for the analysis of the shells (methods run: r²SCAN) used 13 vCPU-minutes.", "Of these, the runs added for the analysis of the Fermi level (methods run: r²SCAN) used 12 vCPU-minutes.", "A calculation may also rest on runs that weren't added for it."]}}